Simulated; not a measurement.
{"material": "amorphous C₈₄H₁₆ at 2.822 g/cm³", "nominal_atomic_percent": {"C": 84.0, "H": 16.0}, "how_its_cells_were_made": "Learned potentials (NEPs) cooled 6 melts of about 112 atoms (starting temperature 4000 K) at 35 to 560 K/ps, at the stated density. Of several coolings of each, the amorphous one of lowest energy was annealed by the learned potential PET-MAD. The amorphous ones were 6 from NEP89. VASP, in r²SCAN+rVV10 without spin, then relaxed each glass's atoms at 0 K. Springs hindered gas molecules from forming while it was hot. The density is an input. So fast a quench leaves far more dangling bonds than a real film has, and the composition may really crystallise or unmix.", "cell": "Number 6 of 6. One cell's values scatter about the glass's.", "atoms_in_the_cell": {"C": 94, "H": 18}, "structure": {"method": "A learned potential's quench, last relaxed in r²SCAN+rVV10 by our DFT code.", "cubic_cell_side_angstrom": 8.772, "positions_angstrom": {"C": [[8.66, 3.47, 0.32], [0.93, 7.02, 5.79], [4.07, 7.72, 8.19], [3.17, 0.43, 3.6], [4.22, 4.99, 7.59], [7.07, 4.59, 7.64], [7.98, 2.71, 5.9], [7.98, 0.3, 6.8], [0.38, 4.38, 1.45], [6.21, 8.63, 8.64], [3.41, 7.71, 5.75], [2.79, 8.14, 8.29], [5.25, 1.37, 5.73], [4.6, 6.83, 0.49], [0.63, 3.9, 7.9], [6.42, 3.17, 4.01], [7.97, 5.12, 4.95], [0.96, 5.76, 0.91], [2.83, 5.61, 4.72], [7.37, 6.21, 0.43], [6.45, 5.63, 8.42], [4.98, 7.16, 4.08], [3.17, 0.3, 6.2], [5.72, 7.76, 1.08], [4.63, 1.74, 0.48], [6.17, 1.27, 0.27], [7.0, 8.51, 5.72], [1.81, 3.32, 4.78], [2.07, 3.73, 7.82], [1.6, 1.38, 7.91], [6.75, 3.98, 2.68], [1.98, 7.84, 2.03], [4.06, 2.03, 7.88], [6.95, 6.17, 4.82], [4.08, 7.84, 3.12], [4.13, 2.89, 2.7], [7.16, 3.45, 8.75], [8.4, 7.96, 1.63], [8.18, 4.46, 2.59], [3.1, 1.22, 4.93], [7.09, 7.16, 1.49], [6.95, 2.14, 8.1], [2.82, 4.17, 5.06], [4.79, 7.45, 5.39], [0.61, 0.03, 3.82], [6.31, 0.89, 5.04], [2.86, 4.94, 8.0], [5.08, 5.74, 8.41], [2.24, 5.91, 3.39], [8.74, 6.13, 8.58], [0.24, 5.55, 6.04], [2.47, 8.72, 0.85], [7.11, 3.82, 5.34], [7.45, 1.23, 2.65], [2.61, 2.45, 7.9], [8.6, 5.07, 7.44], [1.24, 0.79, 0.49], [2.46, 5.66, 0.45], [4.47, 0.86, 6.9], [0.75, 6.94, 1.94], [1.83, 1.93, 4.88], [6.37, 3.18, 1.44], [2.43, 6.78, 5.57], [4.14, 3.65, 5.33], [4.84, 3.03, 1.32], [5.9, 6.08, 3.79], [3.05, 6.88, 2.5], [8.36, 0.21, 2.7], [5.16, 8.45, 7.51], [0.08, 7.53, 8.09], [7.07, 1.79, 3.99], [5.79, 5.15, 2.84], [0.75, 6.35, 3.39], [4.31, 2.19, 5.06], [7.67, 8.48, 8.14], [0.66, 1.24, 4.63], [7.7, 1.81, 6.99], [3.82, 0.75, 1.37], [5.84, 7.74, 6.4], [0.69, 8.13, 6.84], [8.3, 1.96, 4.77], [8.62, 5.18, 3.62], [0.3, 7.42, 4.45], [7.57, 7.51, 4.67], [1.89, 8.67, 3.18], [6.25, 4.24, 6.45], [6.79, 1.76, 1.53], [2.04, 0.13, 7.2], [4.88, 3.06, 4.03], [3.34, 1.55, 2.53], [4.86, 8.58, 2.04], [0.04, 8.6, 0.34], [4.9, 4.32, 6.44], [3.45, 6.25, 1.24]], "H": [[1.08, 4.91, 5.87], [1.25, 3.83, 1.84], [6.4, 6.06, 5.72], [0.9, 3.72, 4.39], [0.09, 2.48, 0.67], [5.48, 0.48, 2.62], [1.03, 1.49, 1.28], [4.66, 2.86, 7.56], [7.03, 6.64, 2.42], [7.17, 7.91, 3.75], [2.33, 1.92, 2.33], [0.73, 1.78, 7.43], [3.36, 3.66, 2.7], [4.39, 3.88, 0.81], [6.28, 6.9, 6.91], [3.88, 5.73, 4.57], [2.23, 4.98, 2.83], [4.98, 5.21, 2.13]]}}, "density": {"method": "It's an input.", "g_per_cm3": 2.82}, "pressure": {"method": "The static pressure at that density, in r²SCAN+rVV10 by our DFT code.", "known_error": "It was within 1.5 GPa of VASP's in 19 films. It depends on the quench, and isn't a prediction of a deposited film's stress.", "caution": "Some of these results are doubtful; see the notes after them.", "gpa": 13.0, "notes_on_the_results": {"caution": ["At this density the quenched network is strongly compressed, so the values below aren't those of a film that is free of stress."]}}, "thermal_conductivity": {"method": "Calculated by the harmonic theory of Allen and Feldman, in r²SCAN+rVV10 without spin, by our plane-wave PAW DFT code. That relaxed the cell's atoms again at its volume, to 0.003 eV/Å, and found its force constants by perturbation theory, at 500 eV and the k-point (¼, ¼, ¼). They were interpolated to 4×4×4 wavevectors. The long-ranged forces of the Born charges are left out in this cell, where the filled and empty levels at that k-point, which may be a defect's, lie within 0.5 eV, and the levels there are smeared by 0.05 eV. A mode's diffusivity sums its couplings to the others by the heat flux, and we gave that sum's delta function a Gaussian's standard deviation of 3 meV, which is four spacings of the lower half of the modes. The modes have Bose–Einstein statistics, and the structure is frozen at every temperature. Anharmonicity, the long free paths of sound waves, any electrons' heat and a film's interfaces are left out.", "known_error": "It failed its check, and can read far too low. For 17 films of silicon nitride, silicon and carbon at room temperature, it gave a median 0.7 of the measured value, and 0.4 to 1.0 for eight in ten. It told them apart no better than one constant does. Hydrogenated silicon came out at a third of the measured value, and a bulk diamond-like carbon at under a tenth. Three carbon films read 0.8 to 1.5 at room temperature, and 0.4 to 0.9 at 100 K.", "cautions": ["Some of these results are doubtful; see the notes after them."], "at_300_k_w_per_m_k": 2.01, "along_x_y_and_z_at_300_k_w_per_m_k": [2.23, 1.79, 2.02], "by_temperature_w_per_m_k": {"100 K": 0.452, "150 K": 0.873, "200 K": 1.3, "250 K": 1.68, "300 K": 2.01, "400 K": 2.52, "500 K": 2.86, "600 K": 3.09}, "notes_on_the_results": {"cautions": ["In this cell, halving or doubling the Gaussian changes the value at 300 K by 16%.", "In this cell, halving or doubling the Gaussian changes the value at 100 K by 47%."]}}, "run_times": ["r²SCAN+rVV10 relaxation, perturbation theory and Allen–Feldman sums in our DFT code (112 atoms): 410 s on 16 vCPUs (AMD EPYC)."]}